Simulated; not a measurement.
{"formula": "Tl3Sc2VSe6", "space_group": "C2/m", "property": "Bader charges", "method": {"name": "r²SCAN+rVV10, with Bader's analysis of the density", "program": "our DFT code", "known_error": "In our tests on over 100 crystals, our DFT code's and VASP's mean charges of an element differed by 0.01 e in the median, and by about 0.3 e at most, in perchlorates, where our DFT code's match a calculation with all the electrons."}, "notes": ["A Bader charge is not an oxidation state: in a salt it's usually smaller, and in an alloy it also counts how the atoms share the space.", "Our own script averages the atoms' charges, and gives any maximum of the density on a bond between two like atoms of a non-metal or metalloid to those atoms.", "Electrons between the atoms, as in an electride, count as an atom's unless the density has a maximum there.", "The values leave out spin–orbit coupling.", "The remaining notes are on the crystal's structure and ground state.", "Without a U, r²SCAN+rVV10 can turn an insulating sulfide or selenide with moments into a metal, as r²SCAN did GaV₄S₈ in our tests, though most such metals had no gap in HSE06 either.", "r²SCAN+rVV10 can give a metal moments that are too large, or that the real one lacks, and can choose the wrong order."], "structure": {"cell": {"a": 6.763, "b": 11.564, "c": 7.952, "beta": 106.64}, "sites": [["Tl", "2a", 0, 0, 0], ["Tl", "4g", 0, 0.3285, 0], ["Sc", "4h", 0, 0.1655, 0.5], ["V", "2d", 0, 0.5, 0.5], ["Se", "4i", 0.2406, 0, 0.6984], ["Se", "8j", 0.225, 0.3397, 0.6909]], "relaxed_in": "r²SCAN+rVV10", "starting_structure": "a calculated one from the Alexandria database"}, "values": {"mean_charges_e": {"Tl": 0.57, "Sc": 1.79, "V": 1.42, "Se": -1.12}, "mean_basin_volumes_Å3": {"Tl": 28.2, "Sc": 10.8, "V": 11.2, "Se": 30.1}}, "ground_state": {"method": "r²SCAN+rVV10", "program": "our DFT code", "energy_above_hull_meV_per_atom": 22, "magnetic_order": "ferromagnetic"}, "run_times": {"this_property": ["Our DFT code, r²SCAN+rVV10 single point with Bader charges (12 atoms, 360 k-points, spin-polarised): 1.9 min on 16 vCPUs (Intel Xeon)."]}}